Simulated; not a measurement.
{"formula": "YTe3", "space_group": "Cmcm", "property": "sound speeds, the Debye temperature, and rough estimates of the thermal conductivity", "method": {"name": "Christoffel's equation for sound, starting from the crystal as relaxed in RPBE", "program": "dft", "in_general": "The elastic constants, from strained cells in the ground state's own method, give the speeds and the Debye temperature. Cahill's model gives the conductivity of a glass, and Slack's formula a rough one for the crystal, with no scattering calculated and the anharmonicity guessed from Poisson's ratio. In our test on 51 measured crystals, with r²SCAN's elastic constants, Slack's was typically off by a factor of 2.6, either way. The ground state's own program gives the stresses. Our own scripts fit the elastic constants to them, and apply the published formulas."}, "caution": "Some of these results are doubtful; see the notes after them.", "values": {"longitudinal_sound_speed_of_a_polycrystal_in_km/s": null, "shear_sound_speed_of_a_polycrystal_in_km/s": null, "Debye_mean_of_the_sound_speeds_in_km/s": null, "highest_sound_speed_in_any_direction_in_km/s": null, "lowest_sound_speed_in_any_direction_in_km/s": null, "acoustic_impedance_of_a_polycrystal_in_MRayl": null, "Debye_temperature_from_the_elastic_constants_in_K": null, "least_lattice_thermal_conductivity_at_300_K_by_Cahill's_model_in_W/(m_K)": null, "lattice_thermal_conductivity_at_300_K_by_Slack's_formula_in_W/(m_K)": null}, "structure": {"cell": {"a": 4.416, "b": 30.499, "c": 4.341}, "sites": [["Y", "4c", 0, 0.1815, 0.25], ["Te", "4c", 0, 0.2876, 0.25], ["Te", "4c", 0, 0.5983, 0.25], ["Te", "4c", 0, 0.9019, 0.25]], "relaxed_in": "RPBE", "starting_structure": "a calculated one from the Materials Project"}, "notes_on_the_results": {"notes": ["Sound, from the elastic constants by the DFT code's RPBE: there are no speeds to give.", "Elastic constants in GPa (atoms relaxed under strains of about 2%, x along a and y in the plane of a and b): C₁₁ = 74.7, C₁₂ = 0.4, C₁₃ = 47.3, C₂₂ = 2.0, C₂₃ = 0.6, C₃₃ = 73.3, C₄₄ = −0.2, C₅₅ = 37.3, C₆₆ = 0.0.", "No moduli are given, since the strain ε₆ costs too little to tell whether the crystal is mechanically stable.", "A strain moves atoms by up to 0.14 Å, so a constant may depend on the strain's size."]}, "run_times": {"this_calculation": ["RPBE relaxation in a fixed cell for the elastic constants, 7 runs (8 atoms, 3,600 k-points): from 66 s (3 steps) to 12 min (6 steps) on 16 vCPUs, summing to 44 min.", "RPBE single point for the elastic constants (8 atoms, 3,600 k-points): 30 s on 16 vCPUs (AMD EPYC).", "Together these used 12 vCPU-hours."]}}